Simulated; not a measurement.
{"formula": "Y3CrO6", "space_group": "R-3", "property": "orbital make-up of the electronic states", "method": {"name": "r²SCAN+U (U = 1 eV on Cr), with Löwdin's projections of the states", "program": "our DFT code", "known_error": "In our tests on eleven compounds of Cr to Ni, VASP's U, which acts on other orbitals than our DFT code's, gave the d states 1 to 9 points more of the valence edge, in one made the lowest empty state another band's, and moved the d states' centre up by up to 0.4 eV and the anion's p down by up to 0.6 in the five where those were compared, while another choice of orbitals often changes a share by 10 to 60% of itself."}, "notes": ["Our DFT code projects the states on free atoms' orbitals, made orthogonal by Löwdin's method, and our own script averages over energy, so counts and shares are approximate.", "A shell's centre is the mean energy of the middle 80% of its filled states, over all its element's atoms, and its marks are the means around their 10% and 90% points. Its count includes its share of the bonds, so a formally empty shell has one too.", "What a shell has below the lowest energy that is counted, as in the 2s bands of N, O and F, is left out, so its count can be short.", "Energies are from the valence-band top, and states are counted down to −12 eV. A shell may have gaps between its marks, so its centre is a mean and needn't be a level. Weight in a distant band can pull a mark far out, and the centre too.", "The U lowers the filled states of the shell that it acts on and raises the empty ones, so these figures depend on its size.", "The shares of the highest filled and the lowest empty state are means over any states that are degenerate with them. Those within 0.3 eV can differ, since a flatter band nearby can outweigh that state.", "The rest of the states lies in shells that aren't named, such as most elements' outer s, or in no orbital, as between the atoms. Most metals' empty p shells aren't projected on, so their neighbours' counts and shares take in part of that weight.", "The d shell of Y is wide enough to take in part of the neighbours' states, so its weight in the filled states can be too high.", "The remaining notes are on the crystal's structure and ground state.", "In our tests on oxides, the gap in r²SCAN with a U missed measured ones by 0.5 eV on average, and was about as often too wide as too narrow.", "r²SCAN+U can choose the wrong magnetic order, or give one to a crystal that really has none."], "caution": "The crystal's structure or ground state is in some doubt; see the notes after the results.", "values": {"filled_shells": {"Y 4d": {"electrons_per_atom": 1.2, "centre_eV": -3.2, "lower_mark_eV": -4.4, "upper_mark_eV": -1.7}, "Cr 3d": {"electrons_per_atom": 4.1, "centre_eV": -1.98, "lower_mark_eV": -4.2, "upper_mark_eV": -0.1}, "O 2p": {"electrons_per_atom": 5.0, "centre_eV": -2.7, "lower_mark_eV": -4.1, "upper_mark_eV": -1.4}}, "shares_within_0.3_eV_of_the_valence_band_top_percent": {"Cr 3d": 61, "O 2p": 33, "Y 4d": 3, "the rest": 3}, "shares_within_0.3_eV_of_the_conduction_band_bottom_percent": {"Cr 3d": 62, "O 2p": 16, "Y 4d": 12, "the rest": 9}, "shares_of_the_highest_filled_state_percent": {"Cr 3d": 59, "O 2p": 36, "Y 4d": 3, "the rest": 3}, "shares_of_the_lowest_empty_state_percent": {"Cr 3d": 61, "Y 4d": 17, "O 2p": 13, "the rest": 9}, "other_spins_edge_below_the_valence_band_top_eV": 1.14, "other_spins_edge_above_the_conduction_band_bottom_eV": 0.55, "top_and_bottom_have_opposite_spins": false}, "structure": {"cell": {"a": 9.345, "c": 10.662}, "sites": [["Y", "18f", 0.0426, 0.2676, 0.2017], ["Cr", "3a", 0, 0, 0], ["Cr", "3b", 0, 0, 0.5], ["O", "18f", 0.0279, 0.1841, 0.8868], ["O", "18f", 0.0284, 0.2021, 0.4031]], "relaxed_in": "r²SCAN+U (U = 1 eV on Cr)", "starting_structure": "a calculated one from the Alexandria database"}, "ground_state": {"method": "r²SCAN+U", "program": "our DFT code", "energy_above_hull_meV_per_atom": 30, "magnetic_order": "ferromagnetic", "kind_of_order_is_decided_in_this_method": false}, "notes_on_the_results": {"notes": ["The remaining notes are on the crystal's structure and ground state.", "The magnetic order is undecided, since the lowest states are too close to rank with confidence."]}, "run_times": {"this_property": ["Our DFT code, r²SCAN+U single point with density of states (20 atoms, 4×4×4 k-mesh, 9×9×9 k-mesh for the density of states, spin-polarised): 43 s on 16 vCPUs (AMD EPYC)."]}}